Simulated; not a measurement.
{"formula": "TlAgSnF6", "space_group": "P312", "property": "lattice thermal conductivity", "of": {"temperature_K": 300}, "method": {"name": "the phonons' Boltzmann equation by relaxation times, with three-phonon and isotope scattering, and wave-like tunnelling between branches, on forces from r²SCAN", "program": "The DFT code and phono3py 4.13, with our own scripts for the force constants", "known_error": "In our tests near 300 K, some in PBEsol, crystals that were too anharmonic for this method or had imaginary modes came out at 0.3 to 4 times the measured value."}, "notes": ["The crystal is taken as perfectly ordered, and any mixing of its elements on one kind of site, as in a solid solution, would usually lower the conductivity, and greatly if their masses differ widely.", "Wavevectors q are in the reciprocal axes of the conventional cell.", "The vibrations are calculated without spin–orbit coupling, which can shift them with such heavy atoms.", "The remaining notes are on the crystal's structure and ground state.", "r²SCAN puts Cu's and Ag's filled d levels too high, so such a compound's gap is typically 1 to 2 eV too narrow, and can close.", "With spin–orbit coupling a gap in r²SCAN is usually too narrow, so it needn't be nearer the real one than the gap without."], "caution": "Some of these results are doubtful; see the notes after them.", "values": {"conductivity_W_per_m_K": null}, "structure": {"cell": {"a": 6.058, "c": 5.433}, "sites": [["Tl", "1a", 0, 0, 0], ["Ag", "1d", "1/3", "2/3", 0.5], ["Sn", "1f", "2/3", "1/3", 0.5], ["F", "6l", 0.4016, 0.0587, 0.7053]], "relaxed_in": "r²SCAN", "starting_structure": "a calculated one from the Alexandria database"}, "ground_state": {"method": "r²SCAN", "program": "dft", "energy_above_hull_meV_per_atom": 22, "magnetic_order": "none"}, "notes_on_the_results": {"notes": ["The conductivity isn't settled, since the fitted force constants give imaginary phonons, among them one of 12i cm⁻¹ at M (in the Brillouin zone of P312), with 50% of its kinetic energy on F, 29% on Sn and 18% on Ag, so the crystal may be unstable at 0 K in this method, though the error from the fit or the k-points can be as large in a soft mode.", "With the imaginary modes simply left out, phono3py gives 1.1 W/(m K) at 300 K, as a mean over directions, with principal values from 1.1 to 1.2. That is by relaxation times and tunnelling, and without four-phonon scattering. It may be far off, and counts as no value. In our test in DFT, five real crystals with modes of up to 110i cm⁻¹ came out at 0.3 to 1.9 times their measured conductivities.", "Its harmonic spectrum, by frozen waves, leaves it unsettled whether any mode is imaginary. The lowest came out at 11i cm⁻¹ at q = (1/3, 0, 0)."]}, "run_times": {"this_property": ["Drawing of randomly displaced supercells: 3 s on 4 vCPUs (Intel Xeon).", "r²SCAN single point, 160 runs: from 7 s (27 atoms, 4 k-points) to 40 s (27 atoms, 12 k-points) on 4 vCPUs (Intel Xeon), summing to 45 min.", "r²SCAN single point, 2 runs (45 atoms, 9 k-points): 8 to 13 s each on 16 vCPUs (Intel Xeon).", "r²SCAN DFPT permittivity and Born charges with their ground state (9 atoms, 80 k-points, further k-points of its own for the field's response): 9 s on 16 vCPUs (Intel Xeon).", "phono3py, harmonic phonons, after a fit of force constants to given forces (9 atoms, 1,331 q-points): 46 s on 16 vCPUs (AMD EPYC).", "phono3py, phonon Boltzmann transport by relaxation times with three-phonon scattering, after a fit of force constants to given forces (9 atoms, 1,331 q-points): 3.4 min on 16 vCPUs (AMD EPYC).", "Together these used 4.2 vCPU-hours."]}}